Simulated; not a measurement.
{"formula": "Ta3Ru2Pt", "space_group": "Cmmm", "property": "relaxed structure and formation energy", "method": {"name": "r²SCAN", "program": "dft", "known_error": "On alloys and other crystals with few anions or none in our tests, it missed measured formation enthalpies by 0.05 eV per atom and volumes by 1.5% on average. Its competing phases and elements may have used any of our builds. Put on one zero, their energies agreed within 0.13 meV per atom in nine of ten, but about one magnetic run in fifty ended in another state."}, "notes": ["A learned potential took the relaxation's first steps, and DFT finished it. No distortion of lower symmetry was looked for, except any that an order of spins or orbitals brings, so the crystal may be unstable against one.", "The values with spin–orbit coupling rest on a further run, with no atom moved. All the others leave it out.", "The hull is built from a list of measured and predicted phases of these elements, in the same method. Most of those were relaxed by a learned potential and then loosely by DFT, which in a few left the potential's cell as it was.", "In our tests the cohesive energies of 22 transition metals missed by 0.4 eV per atom on average, and a compound carries its elements' errors in proportion.", "The states at the Fermi level are averaged over about 0.1 eV.", "A label such as Ta1 counts that element's sites, in the structure's order.", "The formation energy is relative to bcc Ta, hcp Ru and fcc Pt.", "Our list of phases has no other structure of this formula, so none was compared."], "structure": {"cell": {"a": 4.147, "b": 12.46, "c": 7.402}, "sites": [["Ta", "4k", 0, 0, 0.2418], ["Ta", "8n", 0, 0.3345, 0.2366], ["Ru", "2b", 0.5, 0, 0], ["Ru", "2c", 0.5, 0, 0.5], ["Ru", "4i", 0, 0.1668, 0], ["Pt", "4j", 0, 0.1681, 0.5]], "relaxed_in": "r²SCAN", "before_relaxation": {"source": "a calculated one from the Alexandria database", "space_group": "Cmmm", "cell": {"a": 4.159, "b": 12.572, "c": 7.457}, "sites": [["Ta", "4k", 0, 0, 0.2416], ["Ta", "8n", 0, 0.3346, 0.2367], ["Ru", "2b", 0.5, 0, 0], ["Ru", "2c", 0.5, 0, 0.5], ["Ru", "4i", 0, 0.1668, 0], ["Pt", "4j", 0, 0.1677, 0.5]]}}, "values": {"formation_energy_eV_per_atom": -0.419, "energy_above_hull_meV_per_atom": 97, "cohesive_energy_eV_per_atom": 7.44, "band_gap_eV": 0.0, "states_at_fermi_level_per_eV_per_atom": 0.79, "unenhanced_sommerfeld_coefficient_mJ_per_K2_per_mol_of_atoms": 1.86, "density_g_per_cm3": 16.33, "volume_Å3_per_atom": 15.94, "magnetic_order": "none", "formation_energy_with_spin_orbit_eV_per_atom": -0.422, "band_gap_with_spin_orbit_eV": 0.0, "states_at_fermi_level_with_spin_orbit_per_eV_per_atom": 0.8, "dimensions_of_bonding": 3, "is_polar": false, "nearest_neighbours_Å": {"Ta–Ru": 2.71, "Ta–Pt": 2.84}, "neighbours": {"Ta1": "6 Ru (4 at 2.74 and 2 at 2.82 Å), 2 Pt at 2.84 Å and 4 Ta at 2.92 Å [cuboctahedron]", "Ta2": "5 Ru (3 at 2.71, 1 at 2.73 and 1 at 2.84 Å), 3 Pt at 2.85 Å and 4 Ta (2 at 2.92 and 2 at 2.96 Å) [cuboctahedron]", "Ru1": "8 Ta (4 at 2.71 and 4 at 2.74 Å) and 4 Ru at 2.94 Å [cuboctahedron]", "Ru2": "8 Ta (4 at 2.82 and 4 at 2.84 Å) and 4 Pt at 2.95 Å [cuboctahedron]", "Ru3": "8 Ta (4 at 2.71, 2 at 2.73 and 2 at 2.74 Å) and 4 Ru (2 at 2.93 and 2 at 2.94 Å) [cuboctahedron]", "Pt": "8 Ta (2 at 2.84 and 6 at 2.85 Å), 2 Pt at 2.91 Å and 2 Ru at 2.95 Å [cuboctahedron]"}, "lowest_mixture_of_other_formulas": [{"formula": "TaRu", "space_group": "P2/m", "share_of_atoms": 0.667, "formation_energy_eV_per_atom": -0.429, "structure_is_from": "our own calculations"}, {"formula": "TaPt", "space_group": "P4/mmm", "share_of_atoms": 0.333, "formation_energy_eV_per_atom": -0.69, "structure_is_by_analogy": true}], "energy_above_that_mixture_meV_per_atom": 97}, "notes_on_the_results": {"notes": ["No lower state came from starting with parallel or opposed spins."]}, "run_times": {"relaxation_and_ground_state": ["The learned potential PET-MAD, first guess at the structure, which DFT may not use (12 atoms): 10 s on 4 vCPUs (AMD EPYC).", "r²SCAN single point, 8 runs (12 atoms): from 15 s (162 k-points, light settings) to 71 s (162 k-points, spin-polarised, light settings) on 4 vCPUs (Intel Xeon), summing to 4.9 min.", "r²SCAN single point, 4 runs: from 14 s (24 atoms, 81 k-points, spin-polarised, light settings) to 48 s (24 atoms, 96 k-points, spin-polarised, light settings) on 16 vCPUs, summing to 2.0 min.", "r²SCAN relaxation, 2 runs (12 atoms): 19 s (480 k-points, 4 steps) and 22 s (216 k-points, 5 steps) on 16 vCPUs (Intel Xeon).", "r²SCAN single point with band energies (12 atoms, 240 k-points, bands at 208 k-points): 22 s on 16 vCPUs (Intel Xeon).", "r²SCAN single point with density of states (12 atoms, 96 k-points, 768-point k-mesh for the density of states): 14 s on 16 vCPUs (Intel Xeon).", "r²SCAN+SOC single point with density of states (12 atoms, 96 k-points, 768-point k-mesh for the density of states): 47 s on 16 vCPUs (Intel Xeon).", "Together these used 85 vCPU-minutes."]}}